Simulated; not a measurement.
{"formula": "La3ZnAl3", "space_group": "C2/m", "property": "electric field gradients and quadrupole couplings", "method": {"name": "r²SCAN", "program": "dft", "known_error": "In our tests on 74 crystals, none a known magnet or with a U, 83 quadrupole couplings lay typically 10% from the measured ones, but small ones can be far off, and in four salts with nearly degenerate d orbitals Fe's Mössbauer splittings were mostly 1.6 to 3 times too large."}, "notes": ["The gradients are for atoms at rest. Vzz is the tensor's principal value of largest size. A coupling is the size of eQVzz/h, for the isotope's tabulated quadrupole moment Q (Stone, IAEA, INDC(NDS)-0833, 2021). A site's number counts its element's sites in the structure's order.", "At La1, La2, La3 and Zn, a coarser mesh of k-points may change the gradient by up to a quarter, or by 0.04 × 10²¹ V/m² where it is small.", "The gradients are those of the magnetic state, whose order, uneven filling of the orbitals or slight distortion can give a site a gradient or an asymmetry that the structure's symmetry forbids. Where it makes a site's atoms differ, the largest is given. An NQR line leaves out the hyperfine field of that order, which would split it."], "caution": "Some of these results are doubtful; see the notes after them.", "structure": {"cell": {"a": 11.202, "b": 4.718, "c": 15.455, "beta": 113.55}, "sites": [["La", "4i", 0.0384, 0, 0.2806], ["La", "4i", 0.1781, 0, 0.5863], ["La", "4i", 0.3347, 0, 0.8863], ["Zn", "4i", 0.3599, 0, 0.1039], ["Al", "4i", 0.0893, 0, 0.9586], ["Al", "4i", 0.3258, 0, 0.2622], ["Al", "4i", 0.4653, 0, 0.5721]], "relaxed_in": "r²SCAN", "starting_structure": "a calculated one from the Alexandria database"}, "values": {"sites": {"La1": {"Vzz_1e21_V_per_m2": 5.26, "asymmetry": 0.76, "isotope": "139La", "quadrupole_coupling_size_MHz": 26.2, "highest_NQR_line_MHz": 5.27}, "La2": {"Vzz_1e21_V_per_m2": -7.25, "asymmetry": 0.83, "isotope": "139La", "quadrupole_coupling_size_MHz": 36.1, "highest_NQR_line_MHz": 7.17}, "La3": {"Vzz_1e21_V_per_m2": 9.57, "asymmetry": 0.21, "isotope": "139La", "quadrupole_coupling_size_MHz": 47.7, "highest_NQR_line_MHz": 10.2}, "Zn": {"Vzz_1e21_V_per_m2": 2.93, "asymmetry": 0.58, "isotope": "67Zn", "quadrupole_coupling_size_MHz": 8.65, "highest_NQR_line_MHz": 2.45}, "Al1": {"Vzz_1e21_V_per_m2": 1.16, "asymmetry": 0.11, "Vzz_axis": "at 79° to its shortest bond (to Zn)", "isotope": "27Al", "quadrupole_coupling_size_MHz": 4.11, "highest_NQR_line_MHz": 1.23}, "Al2": {"Vzz_1e21_V_per_m2": 0.75, "asymmetry": 0.9, "Vzz_axis": "towards a neighbouring Al", "isotope": "27Al", "quadrupole_coupling_size_MHz": 2.67, "highest_NQR_line_MHz": 0.717}, "Al3": {"Vzz_1e21_V_per_m2": 0.88, "asymmetry": 0.4, "Vzz_axis": "towards a neighbouring Al", "isotope": "27Al", "quadrupole_coupling_size_MHz": 3.12, "highest_NQR_line_MHz": 0.908}}}, "ground_state": {"method": "r²SCAN", "program": "dft", "energy_above_hull_meV_per_atom": 41, "magnetic_order": "ferromagnetic", "kind_of_order_is_decided_in_this_method": false}, "notes_on_the_results": {"notes": ["By Löwdin's projections, Al1's p orbital along the axis of Vzz holds 0.82 electrons, and the two across it 0.90 each on average; Al2's p orbital along the axis of Vzz holds 0.77 electrons, and the two across it 0.88 each on average; Al3's p orbital along the axis of Vzz holds 0.75 electrons, and the two across it 0.81 each on average. These counts move charge from anions to cations, so they compare only between sites with like neighbours, and to about 0.03 electron. In our tests an imbalance of under 0.2 electron followed the gradient poorly.", "Where the asymmetry is near 1, Vzz's sign and axis say little.", "The remaining notes are on the crystal's structure and ground state.", "The magnetic order is undecided, since a rougher run with opposed spins, which are slight within the atomic spheres, ended near or below parallel spins and wasn't followed up. DFT often gives a metal weak moments that the real one lacks, so this one's may not be real."]}, "run_times": {"this_property": ["r²SCAN single point with electric field gradients, 2 runs (14 atoms, spin-polarised): 73 s (288 k-points) and 1.8 min (540 k-points) on 16 vCPUs (AMD EPYC).", "r²SCAN single point (14 atoms, 288 k-points, spin-polarised): 85 s on 16 vCPUs (AMD EPYC).", "Together these used 71 vCPU-minutes."]}}